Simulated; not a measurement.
{"formula": "Sc6AgIn5", "space_group": "Cmmm", "property": "plasma frequency and Fermi velocity", "method": {"name": "r²SCAN", "program": "The DFT code and BoltzTraP2 26.3.1", "known_error": "In our tests on 28 metals, its plasma frequencies missed the measured ones by 13% in the median and were mostly too high, most of all in the magnets Fe and FeSn, at 1.7 and 2.6 times the measured."}, "notes": ["BoltzTraP2 interpolated the bands from 2418 irreducible k-points. The sums over the Fermi surface are at 300 K, without spin–orbit coupling. The plasma frequency is Drude's, unscreened. All electrons are taken to have one mean free path λ, which isn't calculated. Correlations that make electrons heavier are left out.", "These are the figures of the magnetic order that is given, and can change much with that order.", "The remaining notes are on the crystal's structure and ground state.", "r²SCAN can give a metal moments that are too large, or that the real one lacks, and can choose the wrong order."], "structure": {"cell": {"a": 4.559, "b": 13.703, "c": 8.407}, "sites": [["Sc", "4k", 0, 0, 0.246], ["Sc", "8n", 0, 0.3339, 0.2474], ["Ag", "2b", 0.5, 0, 0], ["In", "2c", 0.5, 0, 0.5], ["In", "4i", 0, 0.1634, 0], ["In", "4j", 0, 0.1669, 0.5]], "relaxed_in": "r²SCAN", "starting_structure": "a calculated one from the Alexandria database"}, "values": {"plasma_frequency_eV": 3.02, "rms_fermi_velocity_1e5_m_per_s": 3.68, "resistivity_times_mean_free_path_1e-16_ohm_m2": 22.6, "lowest_plasma_frequency_eV": 2.57, "highest_plasma_frequency_eV": 3.32, "resistivity_times_mean_free_path_along_best_axis_1e-16_ohm_m2": 20.3, "resistivity_times_mean_free_path_along_worst_axis_1e-16_ohm_m2": 25.4}, "ground_state": {"method": "r²SCAN", "program": "dft", "energy_above_hull_meV_per_atom": 15, "magnetic_order": "antiferromagnetic"}, "notes_on_the_results": {"notes": ["The plasma frequency is 3.32 eV along a, 3.13 along b and 2.57 along c, with a root mean square of 3.02. On their own k-mesh, these sums have 0.57 states per eV and atom at the Fermi level.", "The resistivity times λ is 20.3 × 10⁻¹⁶ Ω m² along a, 22.6 along b and 25.4 along c, with a harmonic mean of 22.6."]}, "run_times": {"this_property": ["r²SCAN single point with band energies, 12 runs (12 atoms, 384 k-points, spin-polarised): from 37 s (bands at 60 k-points) to 2.6 min (bands at 806 k-points) on 16 vCPUs (AMD EPYC), summing to 18 min.", "BoltzTraP2, band interpolation and Boltzmann transport, 5 runs (12 atoms, 18 bands): from 6 s (60 irreducible k-points) to 52 s (2,418 irreducible k-points) on 4 vCPUs (AMD EPYC), summing to 86 s.", "Together these used 5.0 vCPU-hours."]}}